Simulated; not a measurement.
{"material": "amorphous SiO₂/largely crystalline HfO₂ with an oxide layer of 75% Ba and 25% W", "family": "dipole layers between amorphous silica and largely crystalline hafnia", "design": {"dopant": "W", "codopant": "Ba", "share": 75}, "added_cations_1e14_per_cm2": {"Ba": 5.44, "W": 1.81}, "method": "Learned potentials made this structure. NEP89 quenched the two films, and PET-MAD relaxed them, and then, with every mass set to 25 u, melted the middle of the stack at 5000 K, held it at 3200 K for 4.5 ps, cooled it to 1400 K in 9 ps and then to 100 K, and relaxed it. r²SCAN at 500 eV (PAW, Γ point, dipole correction) then relaxed it for up to 12 steps, towards 0.12 eV/Å. Atoms tagged 0 stayed where the potentials put them, and those tagged 2 moved as one body. The undoped stacks' and crystalline oxides' values were calculated beforehand in the DFT code, with the same PAW files. A threshold shift is the vacuum step of a blank, which is the same stack with a layer of HfO₂, less this stack's.", "check_against_measurements": "This method missed its check: for six elements, differences between mean shifts were 0.32 V off, where 0.25 was allowed and predicting no change gives 0.44. That supports a large change's direction, and not its size. The other quantities are unchecked. No measured shift was compared for Ba. No measured shift was compared for W.", "limits": "There is no silicon channel, gate metal or fixed charge, and the layer was put at the interface by hand. The potentials have no explicit long-range electrostatics. PET-MAD's energies favour large dipoles more than r²SCAN's do, so it probably exaggerates differences between layers. The slab's free faces can set its gap. The melt's height is fixed by an assumed volume for each oxide, which the added thickness mostly repeats.", "note": "This is one small glass. Its step scatters from glass to glass by 0.6 to 1.2 V, depending on the layer, so only the mean of many is a prediction. A state's shares are as the DFT code divides it among the atoms, and another division would give other shares.", "zero_of_the_shifts": "The blank only adds HfO₂ to HfO₂, which should shift nothing, yet its vacuum step lies 0.26 ± 0.05 V from that of the stack with no layer, for an unknown cause. So the zero of these shifts is unsure by about that much, and those from the blank were mostly more negative than the measured ones.", "threshold_shift_of_all_cells_V": {"mean": -1.109, "standard_error": 0.077, "cells": 126, "mean_from_the_stack_with_no_layer": -0.844}, "r2SCAN": {"vacuum_step_hafnia_less_silica_eV": 0.631, "slab_gap_eV": 3.442, "highest_filled_state_shares": {"O": 0.94, "Si": 0.0, "Hf": 0.06, "Ba": 0.0, "W": 0.0}, "lowest_empty_state_shares": {"O": 0.57, "Si": 0.19, "Hf": 0.02, "Ba": 0.05, "W": 0.17}, "threshold_shift_V": -2.453, "largest_force_left_eV_per_angstrom": 0.403, "dopants": {"Ba": {"effective_coordination_number": 5.32, "oxygen_bond_angstrom": 2.71, "share_of_its_oxygens_on_Si": 0.59, "share_of_its_oxygens_on_Hf": 0.31}, "W": {"effective_coordination_number": 3.98, "oxygen_bond_angstrom": 1.784, "share_of_its_oxygens_on_Si": 0.0, "share_of_its_oxygens_on_Hf": 0.5}}, "Si_O_Si_bridges": 44, "oxygens_on_one_Si": 8, "O_O_bonds": 0}, "structure_from_the_learned_potentials": {"cell_angstrom": [10.5, 10.5, 30.0], "elements": "O O Si O O O O O O Si Si Si Si O O Si O Si O O O Si Si O O Si O O Si O O O O Si O Si Si O O Si O O O O O O O O Si O O O Si O O O O Si Si Si Si O Si Si O O O O O Si O O Hf O O Hf O Hf Hf O O O Hf Hf O O Hf O Hf O Hf O O O Hf O Hf O O O O O Hf O O O O O O O O O O O O O O O O Hf O O Hf Hf O O O Hf O O Hf Hf O O O Hf O O Hf Hf O Hf Hf Hf Ba Ba O W O O Ba O O O O O O W Ba Ba O O Ba O", "tags": "11001001010010001110111011101010100111100110100101100101011000010011101021212121212121112222221211111221222211121111211111121122221122221221212211111111111111111111", "positions_angstrom": [[0.282, 2.651, 13.651], [4.266, 8.782, 9.896], [0.344, 5.976, 6.261], [9.718, 9.804, 5.449], [1.657, 2.475, 10.261], [4.152, 6.838, 7.948], [7.251, 0.693, 5.334], [8.602, 4.422, 11.438], [0.529, 8.757, 7.568], [6.486, 9.216, 11.269], [0.458, 9.596, 8.94], [3.5, 6.407, 6.52], [5.04, 6.309, 11.388], [6.832, 5.11, 6.811], [0.654, 3.058, 7.992], [5.507, 4.121, 6.679], [6.823, 10.073, 9.847], [9.388, 8.603, 11.348], [8.09, 5.632, 9.214], [6.113, 8.684, 7.953], [2.739, 2.478, 12.632], [5.554, 3.596, 9.826], [9.21, 5.609, 10.442], [4.323, 5.068, 6.064], [0.09, 9.028, 12.324], [1.421, 9.32, 13.225], [9.164, 6.984, 11.324], [5.189, 3.599, 8.187], [0.42, 2.092, 9.291], [5.562, 2.706, 5.807], [5.596, 5.106, 10.354], [8.28, 10.356, 7.537], [9.144, 0.77, 14.732], [6.818, 10.139, 8.22], [4.544, 0.043, 5.417], [1.77, 1.975, 13.903], [3.002, 2.036, 11.108], [5.584, 10.003, 12.29], [9.675, 9.187, 9.845], [5.759, 1.071, 5.97], [3.595, 9.379, 7.568], [3.491, 6.483, 10.969], [6.904, 2.789, 10.242], [9.48, 6.137, 7.19], [2.456, 2.297, 15.281], [8.721, 3.647, 7.541], [3.735, 7.748, 5.558], [1.724, 9.106, 9.806], [0.486, 8.895, 5.934], [9.502, 2.291, 10.011], [6.11, 7.573, 11.154], [1.92, 6.02, 6.738], [4.563, 8.34, 8.372], [8.46, 1.974, 12.39], [1.916, 9.595, 5.489], [5.056, 5.826, 12.924], [0.292, 7.362, 5.364], [3.016, 9.405, 10.724], [8.351, 2.851, 11.037], [8.717, 0.44, 6.065], [3.476, 9.358, 5.939], [0.119, 4.393, 5.782], [10.071, 3.192, 6.776], [9.233, 2.128, 13.891], [9.642, 1.796, 6.064], [0.574, 0.648, 8.564], [2.675, 8.888, 12.225], [1.528, 0.369, 13.652], [3.228, 0.497, 10.818], [8.234, 5.179, 7.678], [8.009, 9.173, 11.95], [5.866, 0.78, 7.567], [6.636, 5.917, 23.14], [8.412, 5.686, 19.087], [4.888, 7.03, 22.849], [7.808, 3.45, 16.602], [6.635, 4.544, 24.612], [4.851, 4.308, 20.451], [1.389, 3.253, 24.24], [4.035, 9.918, 16.402], [3.138, 4.544, 24.611], [6.662, 0.419, 21.012], [8.388, 8.504, 24.236], [3.255, 1.533, 19.418], [1.39, 9.759, 22.653], [9.82, 4.253, 16.716], [8.37, 4.142, 20.419], [10.154, 5.739, 21.009], [3.136, 5.917, 23.137], [3.137, 9.794, 24.612], [10.137, 0.67, 23.136], [10.137, 4.547, 24.613], [3.138, 2.103, 24.666], [6.638, 7.353, 24.665], [1.3, 9.681, 20.475], [1.389, 4.508, 22.656], [10.106, 7.013, 19.323], [10.164, 8.42, 20.763], [10.034, 6.006, 14.463], [8.128, 0.36, 18.888], [1.896, 5.348, 15.775], [8.386, 4.508, 22.657], [8.388, 3.253, 24.239], [8.422, 8.164, 18.993], [10.138, 2.105, 24.664], [3.136, 7.353, 24.662], [4.888, 1.782, 22.849], [10.138, 7.356, 24.664], [6.534, 3.098, 20.58], [6.53, 1.931, 16.866], [1.349, 8.189, 18.961], [8.386, 9.758, 22.652], [4.901, 5.86, 19.067], [3.484, 7.158, 17.139], [4.899, 0.427, 19.075], [3.164, 0.39, 21.051], [8.387, 7.033, 22.848], [2.892, 3.144, 20.566], [6.618, 5.61, 20.988], [6.666, 1.668, 18.977], [3.115, 5.681, 20.971], [4.62, 3.015, 18.78], [2.966, 6.836, 19.251], [6.637, 0.668, 23.139], [1.682, 0.475, 18.841], [10.139, 3.206, 20.433], [10.137, 9.796, 24.605], [1.388, 8.503, 24.236], [4.887, 9.755, 22.655], [1.389, 1.785, 22.849], [8.456, 9.707, 20.466], [1.208, 4.318, 20.61], [4.888, 4.506, 22.654], [6.638, 2.103, 24.665], [6.638, 9.794, 24.611], [4.888, 8.501, 24.238], [1.354, 5.55, 18.973], [8.387, 1.784, 22.848], [3.137, 0.668, 23.14], [6.803, 6.91, 19.418], [1.387, 7.033, 22.847], [5.053, 9.578, 20.593], [10.136, 5.919, 23.14], [4.888, 3.252, 24.238], [4.167, 3.969, 16.419], [6.57, 0.181, 14.49], [6.612, 4.879, 16.223], [0.172, 5.672, 16.067], [5.622, 8.437, 18.39], [10.296, 7.102, 17.103], [2.45, 4.98, 9.322], [4.211, 2.914, 10.474], [10.181, 0.352, 20.996], [0.19, 5.3, 10.012], [6.635, 8.339, 20.803], [5.924, 8.038, 15.504], [8.033, 3.17, 18.61], [4.762, 8.388, 16.794], [2.279, 6.193, 13.232], [7.358, 5.905, 13.917], [8.303, 3.268, 14.601], [1.477, 8.387, 14.507], [0.7, 9.94, 16.516], [3.403, 8.41, 20.392]]}, "structure_after_r2SCAN": {"cell_angstrom": [10.5, 10.5, 30.0], "elements": "O O Si O O O O O O Si Si Si Si O O Si O Si O O O Si Si O O Si O O Si O O O O Si O Si Si O O Si O O O O O O O O Si O O O Si O O O O Si Si Si Si O Si Si O O O O O Si O O Hf O O Hf O Hf Hf O O O Hf Hf O O Hf O Hf O Hf O O O Hf O Hf O O O O O Hf O O O O O O O O O O O O O O O O Hf O O Hf Hf O O O Hf O O Hf Hf O O O Hf O O Hf Hf O Hf Hf Hf Ba Ba O W O O Ba O O O O O O W Ba Ba O O Ba O", "tags": "11001001010010001110111011101010100111100110100101100101011000010011101021212121212121112222221211111221222211121111211111121122221122221221212211111111111111111111", "positions_angstrom": [[0.375, 2.763, 13.383], [4.233, 8.696, 9.901], [0.344, 5.976, 6.261], [9.718, 9.804, 5.449], [1.701, 2.487, 10.234], [4.152, 6.838, 7.948], [7.251, 0.693, 5.334], [8.675, 4.425, 11.37], [0.529, 8.757, 7.568], [6.493, 9.185, 11.207], [0.458, 9.596, 8.94], [3.5, 6.407, 6.52], [5.304, 6.253, 11.445], [6.832, 5.11, 6.811], [0.654, 3.058, 7.992], [5.507, 4.121, 6.679], [6.832, 10.098, 9.835], [9.363, 8.609, 11.323], [8.046, 5.653, 9.195], [6.113, 8.684, 7.953], [2.883, 2.516, 12.553], [5.591, 3.584, 9.792], [9.203, 5.64, 10.38], [4.323, 5.068, 6.064], [0.039, 8.998, 12.328], [1.382, 9.401, 13.162], [9.122, 6.993, 11.298], [5.189, 3.599, 8.187], [0.458, 2.099, 9.279], [5.562, 2.706, 5.807], [5.623, 5.099, 10.285], [8.28, 10.356, 7.537], [9.267, 1.008, 14.705], [6.818, 10.139, 8.22], [4.544, 0.043, 5.417], [1.807, 2.025, 13.734], [3.059, 2.025, 11.04], [5.494, 9.908, 12.18], [9.666, 9.183, 9.828], [5.759, 1.071, 5.97], [3.595, 9.379, 7.568], [3.703, 6.446, 11.34], [6.946, 2.787, 10.198], [9.48, 6.137, 7.19], [2.449, 2.304, 15.131], [8.721, 3.647, 7.541], [3.735, 7.748, 5.558], [1.719, 9.097, 9.81], [0.486, 8.895, 5.934], [9.536, 2.287, 9.982], [6.238, 7.556, 10.995], [1.92, 6.02, 6.738], [4.563, 8.34, 8.372], [8.486, 1.981, 12.332], [1.916, 9.595, 5.489], [5.657, 5.765, 12.934], [0.292, 7.362, 5.364], [3.025, 9.402, 10.72], [8.388, 2.865, 10.982], [8.717, 0.44, 6.065], [3.476, 9.358, 5.939], [0.119, 4.393, 5.782], [10.071, 3.192, 6.776], [9.357, 2.295, 13.754], [9.642, 1.796, 6.064], [0.574, 0.648, 8.564], [2.652, 8.893, 12.209], [1.489, 0.489, 13.282], [3.268, 0.487, 10.732], [8.234, 5.179, 7.678], [8.0, 9.215, 11.95], [5.866, 0.78, 7.567], [6.72, 5.868, 22.639], [8.517, 5.548, 18.628], [4.971, 6.982, 22.348], [8.132, 3.533, 16.413], [6.718, 4.495, 24.112], [4.942, 4.269, 19.945], [1.472, 3.204, 23.74], [4.653, 10.269, 15.843], [3.222, 4.496, 24.11], [6.771, 0.367, 20.491], [8.471, 8.455, 23.735], [3.332, 1.456, 18.918], [1.474, 9.71, 22.153], [10.266, 3.924, 16.494], [8.497, 4.062, 20.026], [10.251, 5.662, 20.537], [3.22, 5.868, 22.637], [3.22, 9.745, 24.111], [10.221, 0.622, 22.635], [10.221, 4.498, 24.112], [3.221, 2.054, 24.166], [6.721, 7.304, 24.164], [1.35, 9.632, 20.013], [1.472, 4.459, 22.156], [10.187, 6.923, 18.886], [10.215, 8.35, 20.312], [10.893, 5.634, 14.322], [8.186, 0.202, 18.334], [2.507, 5.298, 16.041], [8.469, 4.46, 22.157], [8.471, 3.204, 23.739], [8.545, 8.058, 18.463], [10.221, 2.056, 24.164], [3.22, 7.304, 24.162], [4.971, 1.733, 22.349], [10.221, 7.307, 24.163], [6.618, 3.056, 20.136], [6.731, 2.084, 16.444], [1.404, 8.112, 18.53], [8.469, 9.709, 22.151], [4.973, 5.827, 18.499], [3.572, 7.641, 16.63], [4.982, 0.352, 18.589], [3.235, 0.308, 20.542], [8.47, 6.984, 22.348], [2.995, 3.079, 20.057], [6.672, 5.566, 20.474], [6.77, 1.604, 18.571], [3.176, 5.641, 20.416], [4.778, 2.928, 18.33], [3.052, 6.781, 18.665], [6.72, 0.619, 22.639], [1.743, 0.415, 18.382], [10.266, 3.123, 20.085], [10.22, 9.748, 24.105], [1.472, 8.455, 23.736], [4.97, 9.706, 22.154], [1.472, 1.736, 22.348], [8.519, 9.594, 19.963], [1.318, 4.245, 20.127], [4.972, 4.457, 22.154], [6.722, 2.054, 24.165], [6.721, 9.746, 24.11], [4.971, 8.452, 23.738], [1.372, 5.464, 18.443], [8.47, 1.735, 22.348], [3.22, 0.619, 22.64], [6.906, 6.797, 18.867], [1.47, 6.984, 22.347], [5.166, 9.493, 20.106], [10.22, 5.87, 22.64], [4.972, 3.203, 23.737], [4.608, 3.698, 15.933], [6.734, 0.34, 14.159], [7.014, 5.056, 16.193], [0.696, 5.385, 16.037], [5.91, 8.488, 17.916], [10.349, 6.854, 16.698], [2.486, 5.175, 9.621], [4.271, 2.887, 10.424], [10.245, 0.287, 20.472], [0.143, 5.392, 9.831], [6.753, 8.25, 20.285], [6.062, 8.049, 15.056], [8.307, 2.938, 18.326], [5.034, 8.649, 16.363], [3.127, 6.705, 13.854], [7.932, 6.129, 13.947], [8.496, 3.523, 14.369], [1.457, 8.662, 14.55], [0.176, 10.053, 16.452], [3.597, 8.301, 19.783]]}, "run_times": ["melt and quench of 2 cells with the learned potential PET-MAD, 64 runs (164 atoms): 1,806 to 5,911 s each on 4 vCPUs (AMD EPYC, Intel Xeon).", "r²SCAN relaxation, 127 runs (164 atoms): 127 to 850 s each on 16 vCPUs (AMD EPYC, Intel Xeon).", "HSE06 single point, 4 runs (164 atoms): 457 to 719 s each on 16 vCPUs (AMD EPYC)."]}